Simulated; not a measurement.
{"formula": "Na2SO3", "space_group": "P-3", "property": "large polarons", "method": {"name": "r²SCAN, by Fröhlich's model and Feynman's solution of it, from the band masses, the Born charges and the vibrations at Γ", "program": "dft", "known_error": "In our tests on six simple semiconductors and halides, the electrons' coupling lay within 20% of the value that follows from measurements in five (listed by Devreese, arXiv:cond-mat/0004497) and was half of it in CuCl (whose measured phonon we took from memory), and holes, edges of d or f bands and compounds of Pb, Bi or Po weren't tested."}, "notes": ["Masses are in electron masses, at the polar phonons' energy from each band edge, and α is the Fröhlich coupling. The model leaves out short-range forces, which can trap a carrier whatever its α.", "Here k is in the reciprocal vectors of the cell that is given.", "The remaining notes are on the crystal's structure and ground state.", "The gap in r²SCAN is typically 20 to 30% too narrow, by our tests."], "caution": "The crystal's structure or ground state is in some doubt; see the notes after the results.", "values": {"electron_frohlich_coupling": 5.26, "electron_polaron_binding_meV": 268, "electron_polaron_mass_m_e": 6.5, "hole_frohlich_coupling": 9.77, "hole_polaron_binding_meV": null, "hole_polaron_mass_m_e": null, "mean_longitudinal_polar_phonon_meV": 47}, "structure": {"cell": {"a": 5.45, "c": 6.051}, "sites": [["Na", "1a", 0, 0, 0], ["Na", "1b", 0, 0, 0.5], ["Na", "2d", "1/3", "2/3", 0.1598], ["S", "2d", "1/3", "2/3", 0.664], ["O", "6g", 0.1213, 0.3809, 0.7669]], "relaxed_in": "r²SCAN", "starting_structure": "a calculated one from the Materials Project"}, "ground_state": {"method": "r²SCAN", "program": "dft", "energy_above_hull_meV_per_atom": 69, "magnetic_order": "none"}, "notes_on_the_results": {"notes": ["ε∞ is 2.44 and ε₀ is 6.28, and 1/ε∞ − 1/ε₀, as a mean over directions, is 0.250. The longitudinal polar modes that screen most lie between 27 and 128 meV. One mean stands for them only roughly.", "Electrons, at a point near k = (0.33, 0.33, 0.13): the conductivity mass is 1.4, and α uses ⟨√m⟩² = 1.4. Summed over the polar modes, α is 5.26, and with a mean phonon of 47 meV the length √(ħ/2mω) is 7.6 Å. The polaron is bound by 268 meV, and its mass is 6.5.", "Holes, at A: the conductivity mass is 4.7, and α uses ⟨√m⟩² = 4.9. Summed over the polar modes, α is 9.77, and with a mean phonon of 47 meV the length √(ħ/2mω) is 4.1 Å. The polaron is bound by 615 meV, and its mass is 690. The polaron's binding and mass count as no value, since so strongly coupled a carrier may well trap itself and hop, which a large polaron's model doesn't describe.", "The remaining notes are on the crystal's structure and ground state.", "Learned potentials relaxed some other structures of this formula and put them higher, and DFT didn't calculate them, so one may still be lower."]}, "run_times": {"this_property": ["r²SCAN DFPT Γ-point phonons, permittivity and Born charges with their ground state (12 atoms, 72 k-points, further k-points of its own for the field's response): 24 s on 4 vCPUs (Intel Xeon 6975P-C).", "r²SCAN single point with band energies (12 atoms, 72 k-points, bands at 134 k-points): 5 s on 16 vCPUs (AMD EPYC).", "r²SCAN single point with band energies, 2 runs (12 atoms, 72 k-points): 5 s (bands at 1 k-point) and 11 s (bands at 77 k-points) on 4 vCPUs (AMD EPYC).", "Together these used 4.0 vCPU-minutes."]}}